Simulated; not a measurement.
{"formula": "Cu2HgS", "space_group": "I-42d", "property": "spin–orbit splittings at the band edges", "method": {"name": "r²SCAN with spin–orbit coupling", "program": "dft", "known_error": "In our tests on 11 semiconductors with no atom heavier than tellurium, r²SCAN's split-off energies were typically 5% under the measured ones (in Carrier and Wei, arXiv:cond-mat/0403409), while its gaps are usually too narrow, and its spin splittings have had only one test against measurement (Sakano et al., arXiv:1205.3005)."}, "notes": ["The bands, and so the gap, were made self-consistent with spin–orbit coupling, with no atom moved.", "Coordinates of k are in the reciprocal axes of the conventional cell.", "The remaining notes are on the crystal's structure and ground state.", "r²SCAN puts Cu's and Ag's filled d levels too high, so such a compound's gap is typically 0.6 to 1.1 eV too narrow, and can close."], "structure": {"cell": {"a": 5.258, "c": 12.357}, "sites": [["Cu", "8d", 0.3635, 0.25, 0.125], ["Hg", "4a", 0, 0, 0], ["S", "4b", 0, 0, 0.5]], "relaxed_in": "r²SCAN", "starting_structure": "a calculated one from the Alexandria database"}, "values": {"r²SCAN_gap_without_the_coupling_eV": 0.93, "r²SCAN_gap_with_the_coupling_eV": 0.84, "valence_top_at": "near k = (0.51, 0.02, 0.01)", "conduction_bottom_at": "near k = (0.5, 0, 0)", "valence_spin_splitting_meV": 18, "conduction_spin_splitting_meV": 33}, "ground_state": {"method": "r²SCAN", "program": "dft", "energy_above_hull_meV_per_atom": 74, "magnetic_order": "none"}, "notes_on_the_results": {"notes": ["Without the coupling, neither edge is a threefold level that lies clear of the other bands, so no split-off energy is given.", "Spins at the valence edge: the band's two branches lie 18 meV apart. The edge is a valley away from the k-points at which time reversal makes them meet, so it has no linear coefficient. Of such points the band comes nearest to the edge at the zone-boundary point k = (0.5, 0, 0.5), 117 meV lower, near which its branches part by 2αk, with α of 0.25 eV Å roughly along [3 0 −1] and next to nothing across it.", "Spins at the conduction edge: the band's two branches lie 33 meV apart. The edge is a valley away from the k-points at which time reversal makes them meet, so it has no linear coefficient."]}, "run_times": {"this_property": ["r²SCAN+SOC single point with band energies (8 atoms, 75 k-points, with a search for the band edges over many further k-points): 40 s on 16 vCPUs (Intel Xeon)."]}}